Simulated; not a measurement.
{"formula": "Sr3Ga3SbSi2O14", "space_group": "P321", "property": "Bader charges", "method": {"name": "r²SCAN, with Bader's analysis of the density", "program": "our DFT code", "known_error": "In our tests on over 100 crystals, our DFT code's and VASP's mean charges of an element differed by 0.01 e in the median, and by about 0.3 e at most, in perchlorates, where our DFT code's match a calculation with all the electrons."}, "notes": ["Sites are numbered by element in the order of the structure's list, and are given only where an element's atoms differ by 0.05 e or more.", "A Bader charge is not an oxidation state: in a salt it's usually smaller, and in an alloy it also counts how the atoms share the space.", "Our own script averages the atoms' charges, and gives any maximum of the density on a bond between two like atoms of a non-metal or metalloid to those atoms.", "The values leave out spin–orbit coupling.", "The remaining notes are on the crystal's structure and ground state.", "The gap in r²SCAN is typically 20 to 30% too narrow, by our tests."], "values": {"mean_charges_e": {"Sr": 1.68, "Ga": 1.98, "Sb": 3.09, "Si": 3.3, "O": -1.48}, "charges_of_unlike_sites_e": {"O1": -1.64, "O2": -1.33, "O3": -1.56}, "mean_basin_volumes_Å3": {"Sr": 17.2, "Ga": 8.1, "Sb": 8.7, "Si": 2.9, "O": 15.2}}, "structure": {"cell": {"a": 8.285, "c": 5.09}, "sites": [["Sr", "3e", 0.4324, 0, 0], ["Ga", "3f", 0.7493, 0, 0.5], ["Sb", "1a", 0, 0, 0], ["Si", "2d", "1/3", "2/3", 0.4674], ["O", "2d", "1/3", "2/3", 0.7812], ["O", "6g", 0.0939, 0.2223, 0.771], ["O", "6g", 0.1681, 0.6953, 0.3347]], "relaxed_in": "r²SCAN", "starting_structure": "a calculated one from the Materials Cloud three-dimensional crystals database, as copied in the data set Massive Atomic Diversity"}, "ground_state": {"method": "r²SCAN", "program": "our DFT code", "energy_above_hull_meV_per_atom": 0, "magnetic_order": "none"}, "run_times": {"this_property": ["Our DFT code, r²SCAN single point with Bader charges (23 atoms, 180 k-points): 31 s on 4 vCPUs (AMD EPYC)."]}}